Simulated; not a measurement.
{"formula": "Ca2Mg2NiAs3", "space_group": "P6_3/mmc", "property": "Bader charges", "method": {"name": "r²SCAN, with Bader's analysis of the density", "program": "our DFT code", "known_error": "In our tests on over 100 crystals, our DFT code's and VASP's mean charges of an element differed by 0.01 e in the median, and by about 0.3 e at most, in perchlorates, where our DFT code's match a calculation with all the electrons."}, "notes": ["Sites are numbered by element in the order of the structure's list, and are given only where an element's atoms differ by 0.05 e or more.", "A Bader charge is not an oxidation state: in a salt it's usually smaller, and in an alloy it also counts how the atoms share the space.", "Our own script averages the atoms' charges, and gives any maximum of the density on a bond between two like atoms of a non-metal or metalloid to those atoms.", "Electrons between the atoms, as in an electride, count as an atom's unless the density has a maximum there."], "caution": "The crystal's structure or ground state is in some doubt; see the notes after the results.", "values": {"mean_charges_e": {"Ca": 1.45, "Mg": 1.59, "Ni": -0.24, "As": -1.95}, "charges_of_unlike_sites_e": {"As1": -1.21, "As2": -2.31}, "mean_basin_volumes_Å3": {"Ca": 14.0, "Mg": 6.5, "Ni": 18.1, "As": 37.8}}, "structure": {"cell": {"a": 4.201, "c": 22.575}, "sites": [["Ca", "4e", 0, 0, 0.1612], ["Mg", "4f", "1/3", "2/3", 0.5421], ["Ni", "2c", "1/3", "2/3", 0.25], ["As", "2d", "1/3", "2/3", 0.75], ["As", "4f", "1/3", "2/3", 0.0804]], "relaxed_in": "r²SCAN", "starting_structure": "a calculated one, made by putting other elements into a structure from the Materials Project or the Crystallography Open Database and relaxing it with the learned potential PET-OMat"}, "ground_state": {"method": "r²SCAN", "program": "our DFT code", "energy_above_hull_meV_per_atom": 45, "magnetic_order": "ferromagnetic", "kind_of_order_is_decided_in_this_method": false}, "notes_on_the_results": {"notes": ["The remaining notes are on the crystal's structure and ground state.", "The magnetic order is undecided, since the lowest states are too close to rank with confidence. DFT often gives a metal weak moments that the real one lacks, so this one's may not be real."]}, "run_times": {"this_property": ["Our DFT code, r²SCAN single point with Bader charges (16 atoms, 432 k-points, spin-polarised): 59 s on 16 vCPUs (AMD EPYC)."]}}